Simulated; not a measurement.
{"title": "Cl* + H* → HCl(g), at the two atoms of one dimer (Si–Cl and Si–H) on otherwise H-covered Si(001)-2×1, with one Sb atom in the nearest like top site that isn't bonded to the site", "sort": "recombinative desorption", "process": "epitaxy on Si from the vapour, or its doping, pretreatment or contamination", "equation": "Cl* + H* → HCl(g)", "surface": "H-covered Si(001)-2×1, with one Sb atom in the nearest like top site that isn't bonded to the site: rows of dimers, eight to a cell. Each dangling bond bears H, except on Sb and at the reacting site. The site is the two atoms of one dimer (Si and Si), of which the first bears Cl and the second H. In the equation, * marks a group on the surface.", "series": [{"series": "recombinative desorption, as a guest atom changes (reaction: Cl* + H* → HCl(g); crystal: Si; face: (001)-2×1; cover of the other sites: H; at the two atoms of one dimer (Si–Cl and Si–H))", "what_changes": "a guest atom", "here": "with one Sb atom in the nearest like top site that isn't bonded to the site"}, {"series": "recombinative desorption, as the reaction changes (crystal: Si; face: (001)-2×1; cover of the other sites: H; site: the two atoms of one dimer; a guest atom: with one Sb atom in the nearest like top site that isn't bonded to the site)", "what_changes": "the reaction", "here": "Cl* + H* → HCl(g), at the two atoms of one dimer (Si–Cl and Si–H)"}, {"series": "recombinative desorption, as the cover of the other sites changes (reaction: Cl* + H* → HCl(g); crystal: Si; face: (001)-2×1; a guest atom: with one Sb atom in the nearest like top site that isn't bonded to the site; at the two atoms of one dimer (Si–Cl and Si–H))", "what_changes": "the cover of the other sites", "here": "H"}, {"series": "recombinative desorption, as the site changes (reaction: Cl* + H* → HCl(g); crystal: Si; face: (001)-2×1; cover of the other sites: H; a guest atom: with one Sb atom in the nearest like top site that isn't bonded to the site)", "what_changes": "the site", "here": "at the two atoms of one dimer (Si–Cl and Si–H)"}], "method": {"slab": "The slab has 7 atomic layers, and was built at the bulk's r²SCAN+rVV10 lattice constants. Its lowest two layers are held, as is the underside's ending of H. The top's reconstruction and cover were chosen, and weren't tested against others. For this record DFT relaxed all but the 64 held atoms of the slab's 159 (Si₁₁₁SbH₄₆Cl), in a periodic cell of 15.37 by 15.37 Å at 90° (2.36 nm²) that is 25 Å high.", "dft": "Plane-wave PAW DFT in our DFT code, with a cutoff of 510 eV (around which the plane waves fade out), the single k-point (0.25, 0.25), Gaussian smearing of 0.02 eV and a dipole correction. Each gas is one molecule in a box, at the same cutoff. Structures were converged on r²SCAN+rVV10's own forces, to 0.03 eV/Å unless a doubt says otherwise, by our optimiser, in which a learned potential only chooses the next point. Each energy is then a single point with a search for lower electronic states, magnetic ones included. The values in HSE06-D3(BJ), rev-vdW-DF2 and RPBE are such single points on r²SCAN+rVV10's structures, and not those methods' own minima or saddles. RPBE has no dispersion term, so can put a state that dispersion binds, as it does a large adsorbed molecule, far too high.", "search": "Paths were searched with the potential PET-MAD (PET-MAD-S 1.6, learned from r²SCAN without spin), with D3(BJ) added. From 3 choices of reacting atoms it relaxed 95 poses with the bonds half made, tried to climb from 4 of them to saddles, and drove the bonds from 10 other starts, and found 9 paths, repeats included. 2 of the lowest paths were then tried in DFT. The record gives one that runs downhill from the gas if there is one, and otherwise the lowest, preferring those without side reactions. Each saddle has a negative curvature in DFT, and was followed down on both sides. A lower path, or another reaction altogether, may exist.", "zero_point_terms": "They are harmonic, from the vibrations of 8 atoms at and around the reacting bonds, with all the others held. Each is for r²SCAN+rVV10's own states, and needn't suit a method whose value is between others."}, "known_errors": ["This sort of step missed our check against measurements. Against 6 measured barriers to the desorption of H₂ from Si, Ge and diamond, and of HCl and HBr from Ge, with zero-point terms added and the lowest of our mechanisms for each, r²SCAN+rVV10 was off by 0.33 eV on average (15% of their mean size), and too high in 4. On the same structures the error was 0.34 eV (15%) in HSE06-D3(BJ), 0.43 eV (19%) in rev-vdW-DF2, 0.49 eV (21%) in RPBE. Of 8 differences over 0.3 eV between those cases, r²SCAN+rVV10 had the right sign in 8, and was off by 0.63 eV (39%) on average. Most of the references rest on desorption peaks with an assumed prefactor, and are uncertain by about 15%. The largest misses, on diamond, are each for one mechanism. ", "In 94 random steps of this kind, a second search with two to four times the tries found a path more than 0.1 eV lower, or one with no barrier, in 6, where barriers averaged 1.0 eV. Six slower ones hadn't ended, and neither search can find a mechanism that wasn't among its routes.", "On our structures, mostly of non-metals, VASP's single points repeated 133 of r²SCAN+rVV10's barriers to 0.008 eV on average (1% of their mean size), and 159 reaction energies to 0.012 eV (1%). A finer k-mesh moved such values by under 0.01 eV on average (under 1%), and by 0.17 eV at most.", "Energies are electronic ones, extrapolated to no smearing, with no zero-point, thermal or entropy terms and no spin–orbit coupling. They hold for this slab and coverage, and the slab's size wasn't varied for this case."], "doubts": ["Some of these results are doubtful; see the notes after them."], "reacting_bonds": {"site_and_mechanism": "the two groups join and leave", "bonds_to_form": ["Cl159–H158"], "bonds_to_break": ["Si12–H158"], "pairs_that_the_search_drew_together": ["Si11–H158"], "bonds_free_to_break_or_stay": ["Si11–Cl159"]}, "outcome": "One saddle was found on the path. The path's largest rise is from the surface before the step to the products apart.", "values": [{"quantity": "barrier", "definition": "The energy of the saddle less that of the surface before the step.", "eV": {"r²SCAN+rVV10": 2.81, "HSE06-D3(BJ)": 2.72, "rev-vdW-DF2": 2.57, "RPBE": 2.53}, "agreement": "The slab's 3 methods with dispersion span 0.24 eV, or 9% of r²SCAN+rVV10's value.", "zero_point_term_to_add_eV": {"r²SCAN+rVV10": -0.05}}, {"quantity": "reverse barrier", "definition": "The energy of the saddle less that of the path's end.", "eV": {"r²SCAN+rVV10": 0.05, "HSE06-D3(BJ)": 0.04, "rev-vdW-DF2": 0.05, "RPBE": -0.01}, "agreement": "The slab's 3 methods with dispersion span 0.01 eV.", "zero_point_term_to_add_eV": {"r²SCAN+rVV10": -0.01}}, {"quantity": "largest rise", "definition": "Each method's own largest rise from one state to a later one, between the reactants and the products, among the states that it calculated. In r²SCAN+rVV10 it's from the surface before the step to the products apart.", "eV": {"r²SCAN+rVV10": 3.07, "HSE06-D3(BJ)": 3.03, "rev-vdW-DF2": 2.82, "RPBE": 2.54}, "agreement": "The slab's 3 methods with dispersion span 0.25 eV, or 8% of r²SCAN+rVV10's value.", "zero_point_term_to_add_eV": {"r²SCAN+rVV10": -0.08}}, {"quantity": "reaction energy", "definition": "The energy of the products apart less that of the surface before the step. It's negative where the step releases energy. The surface after is the lowest of 3 relaxed forms.", "eV": {"r²SCAN+rVV10": 3.07, "HSE06-D3(BJ)": 3.03, "rev-vdW-DF2": 2.82, "RPBE": 2.49}, "agreement": "The slab's 3 methods with dispersion agree on the sign, and span 0.25 eV, or 8% of r²SCAN+rVV10's value. RPBE, without dispersion, has the same sign as r²SCAN+rVV10.", "zero_point_term_to_add_eV": {"r²SCAN+rVV10": -0.08}}, {"quantity": "reaction energy before anything leaves", "definition": "The energy of the path's end less that of the surface before the step.", "eV": {"r²SCAN+rVV10": 2.77, "HSE06-D3(BJ)": 2.68, "rev-vdW-DF2": 2.52, "RPBE": 2.54}, "agreement": "The slab's 3 methods with dispersion agree on the sign, and span 0.25 eV, or 9% of r²SCAN+rVV10's value. RPBE, without dispersion, has the same sign as r²SCAN+rVV10.", "zero_point_term_to_add_eV": {"r²SCAN+rVV10": -0.04}}, {"quantity": "desorption energy of what leaves", "definition": "The energy of the products apart less that of the path's end. It includes the surface's relaxation afterwards, and no barrier to it was searched for.", "eV": {"r²SCAN+rVV10": 0.31, "HSE06-D3(BJ)": 0.34, "rev-vdW-DF2": 0.3, "RPBE": -0.05}, "agreement": "The slab's 3 methods with dispersion agree on the sign, and span 0.04 eV, or 13% of r²SCAN+rVV10's value. RPBE, without dispersion, has the opposite sign to r²SCAN+rVV10.", "zero_point_term_to_add_eV": {"r²SCAN+rVV10": -0.04}}], "rate_constants": {"about": "log₁₀ of rates in s⁻¹ over one saddle at one site, by harmonic transition-state theory. Each takes its method's energies, and r²SCAN+rVV10's quantum vibrations of the atoms that the zero-point terms cover, with those under 50 cm⁻¹ raised to that. The spread is that of the methods with dispersion. It isn't the whole error, since tunnelling, other paths, anharmonic motion and the other atoms' entropy are left out. None is given where a barrier is too low for the theory, or from a molecule that the method binds by under 3kT. They haven't been checked against measurements, and aren't rates of growth or etching.", "tables": [{"of": "From the surface before the step over the saddle. The products lie above this saddle, so the whole step can be far slower.", "rates": [{"celsius": 400, "log10_per_second": {"r²SCAN+rVV10": -6.3, "HSE06-D3(BJ)": -5.6, "rev-vdW-DF2": -4.4, "RPBE": -4.2}, "spread_in_decades": 1.9}, {"celsius": 600, "log10_per_second": {"r²SCAN+rVV10": -1.4, "HSE06-D3(BJ)": -0.9, "rev-vdW-DF2": 0.0, "RPBE": 0.2}, "spread_in_decades": 1.4}, {"celsius": 800, "log10_per_second": {"r²SCAN+rVV10": 1.6, "HSE06-D3(BJ)": 2.1, "rev-vdW-DF2": 2.8, "RPBE": 3.0}, "spread_in_decades": 1.2}, {"celsius": 1000, "log10_per_second": {"r²SCAN+rVV10": 3.7, "HSE06-D3(BJ)": 4.1, "rev-vdW-DF2": 4.7, "RPBE": 4.8}, "spread_in_decades": 1.0}]}]}, "notes": ["HSE06-D3(BJ)'s values are less sure, since the program warned of the saddle and the surface after the step (dispersion reference change)."], "states": {"about": "All of these are r²SCAN+rVV10's, unless a key names another method. An atom's number is its place in the cell, and a bonded neighbour is any atom within about 1.3 times the sum of the covalent radii, which at a saddle can be a mere contact. Energies count from the surface before the step, with any arriving gas far away. An imaginary wavenumber is from DFT's curvature along a direction that the optimiser's model gave, so its size is a lower limit. Stiff vibrations are the harmonic ones above 1300 cm⁻¹, of the atoms around the reacting bonds alone. Bader's charges are left out where their basins were doubtful, and on a slab with covalent bonds between like atoms, where their signs can mislead. Löwdin's are on another scale, and are too positive by the electrons that their orbitals miss, as their mean shows. A slab's gap and edges are those of the whole thin slab at its k-points, surface states and underside included, so they aren't the material's own. Those points omit Γ, so they can overstate even the slab's gap, and serve only to compare states. Where a molecule has no bound empty level, its LUMO is a state of its box. The dipole is the whole cell's, and is positive where its positive end is on top.", "in_order": [{"state": "the surface before the step", "is": "a minimum", "energy_eV": 0.0, "lengths_Å": {"Cl159–H158": 3.71, "Si12–H158": 1.49, "Si11–H158": 3.25, "Si11–Cl159": 2.09}, "stiff_vibrations_per_cm": [2163], "bonded_neighbours_Å": {"Si11": "Cl159 2.09, Si27 2.34, Si23 2.35, Si12 2.41", "Si12": "H158 1.49, Si28 2.35, Si24 2.36, Si11 2.41", "H158": "Si12 1.49", "Cl159": "Si11 2.09"}, "loewdin_charges_e": {"Si11": 0.37, "Si12": 0.14, "H158": -0.04, "Cl159": -0.25, "mean of all atoms": 0.04}, "gap_eV": {"r²SCAN+rVV10": 1.97, "HSE06-D3(BJ)": 2.43}, "band_edges_from_the_vacuum_eV": {"r²SCAN+rVV10": {"highest_filled": -5.49, "lowest_empty": -3.51}, "HSE06-D3(BJ)": {"highest_filled": -5.74, "lowest_empty": -3.31}}, "dipole_e_Å": 0.05}, {"state": "the path's start", "is": "a minimum", "energy_eV": 0.0, "lengths_Å": {"Cl159–H158": 3.71, "Si12–H158": 1.49, "Si11–H158": 3.25, "Si11–Cl159": 2.09}}, {"state": "the saddle", "is": "a saddle", "energy_eV": 2.81, "lengths_Å": {"Cl159–H158": 1.29, "Si12–H158": 3.79, "Si11–H158": 3.19, "Si11–Cl159": 2.92}, "angles_deg": {"Si12–H158–Cl159": 97, "Si11–Cl159–H158": 90}, "imaginary_wavenumber_per_cm": 138, "stiff_vibrations_per_cm": [2902], "bonded_neighbours_Å": {"Si11": "Si27 2.32, Si23 2.33, Si12 2.33", "Si12": "Si11 2.33, Si24 2.39, Si28 2.39", "H158": "Cl159 1.29", "Cl159": "H158 1.29"}, "loewdin_charges_e": {"Si11": 0.24, "Si12": -0.2, "H158": 0.29, "Cl159": -0.09, "mean of all atoms": 0.04}, "gap_eV": {"r²SCAN+rVV10": 1.37, "HSE06-D3(BJ)": 1.77}, "dipole_e_Å": 0.31}, {"state": "the path's end", "is": "a minimum", "energy_eV": 2.77, "lengths_Å": {"Cl159–H158": 1.32, "Si12–H158": 4.12, "Si11–H158": 2.97, "Si11–Cl159": 2.69}, "stiff_vibrations_per_cm": [2437], "bonded_neighbours_Å": {"Si11": "Si27 2.33, Si23 2.34, Si12 2.35, Cl159 2.69", "Si12": "Si11 2.35, Si24 2.39, Si28 2.39", "H158": "Cl159 1.32", "Cl159": "H158 1.32, Si11 2.69"}, "loewdin_charges_e": {"Si11": 0.25, "Si12": -0.19, "H158": 0.24, "Cl159": -0.05, "mean of all atoms": 0.04}, "gap_eV": {"r²SCAN+rVV10": 1.46, "HSE06-D3(BJ)": 1.86}, "dipole_e_Å": 0.22}, {"state": "the surface after the step", "is": "a minimum", "bonded_neighbours_Å": {"Si11": "Si12 2.30, Si27 2.32, Si23 2.32", "Si12": "Si11 2.30, Si28 2.38, Si24 2.38"}, "loewdin_charges_e": {"Si11": 0.22, "Si12": -0.14, "mean of all atoms": 0.04}, "gap_eV": {"r²SCAN+rVV10": 1.17, "HSE06-D3(BJ)": 1.56}, "band_edges_from_the_vacuum_eV": {"r²SCAN+rVV10": {"highest_filled": -5.16, "lowest_empty": -3.99}, "HSE06-D3(BJ)": {"highest_filled": -5.34, "lowest_empty": -3.79}}, "dipole_e_Å": 0.12}, {"state": "the leaving gas", "is": "a molecule of HCl", "lengths_Å": {"Cl159–H158": 1.28}, "stiff_vibrations_per_cm": [2973], "bonded_neighbours_Å": {"H158": "Cl159 1.28", "Cl159": "H158 1.28"}, "loewdin_charges_e": {"H158": 0.28, "Cl159": -0.19, "mean of all atoms": 0.05}, "homo_lumo_gap_eV": {"r²SCAN+rVV10": 7.77, "HSE06-D3(BJ)": 8.29}}]}, "structures": {"about": "Positions in Å of the reacting groups and the atoms that hold them, with the vacuum along +z. The slab is periodic in its plane, so two bonded atoms may be printed a cell apart. The minima and saddles are r²SCAN+rVV10's.", "the path's start": "Si11 8.40 7.71 14.94; Si12 10.81 7.69 14.99; Si23 7.79 5.77 13.75; Si24 11.42 5.77 13.77; Si27 7.79 9.63 13.75; Si28 11.43 9.61 13.77; H158 11.30 7.69 16.39; Cl159 7.62 7.70 16.87", "the saddle": "Si11 8.72 7.71 14.58; Si12 10.96 7.69 15.25; Si23 7.81 5.75 13.72; Si24 11.41 5.84 13.80; Si27 7.79 9.67 13.74; Si28 11.41 9.54 13.81; H158 8.11 6.79 17.58; Cl159 7.26 7.63 17.12", "the path's end": "Si11 8.71 7.70 14.64; Si12 10.98 7.69 15.27; Si23 7.83 5.76 13.67; Si24 11.41 5.86 13.80; Si27 7.79 9.65 13.76; Si28 11.41 9.53 13.81; H158 7.53 6.01 16.78; Cl159 7.36 7.31 16.94"}, "notes_on_the_results": {"doubts": ["At the saddle none of the step's own bonds is clearly forming or breaking: each is either well beyond a bond's length or little changed by the unstable mode, in which H158 moves most. So it's either a very loose saddle or that of another motion on the way, such as a group's turning. Values that rest on it are this path's, and a better path may lie lower."]}, "run_times": ["relaxations with the learned potential PET-MAD and D3(BJ) (159 atoms): 50 s on 8 vCPUs (AMD EPYC).", "search for the step's paths with the learned potential PET-MAD and D3(BJ) (159 atoms): 4,326 s on 16 vCPUs (AMD EPYC).", "r²SCAN+rVV10 relaxation in our DFT code, with the learned potential PET-MAD choosing the steps, 4 runs (157 to 159 atoms): 70 to 97 s each on 16 vCPUs (AMD EPYC).", "r²SCAN+rVV10 single point in our DFT code, with a search for lower electronic states, 8 runs (157 to 159 atoms): 143 to 456 s each on 16 vCPUs (AMD EPYC, Intel Xeon).", "r²SCAN+rVV10 search for saddles and their ends in our DFT code, with the learned potential PET-MAD choosing the steps (159 atoms): 10,791 s on 16 vCPUs (AMD EPYC).", "r²SCAN+rVV10 relaxation of a molecule in our DFT code, with the learned potential PET-MAD choosing the steps (2 atoms): 36 s on 8 vCPUs (Intel Xeon).", "r²SCAN+rVV10 single point of a molecule in our DFT code, with a search for lower electronic states (2 atoms): 35 s on 8 vCPUs (Intel Xeon).", "rev-vdW-DF2 single point of a molecule in our DFT code, with a search for lower electronic states (2 atoms): 29 s on 8 vCPUs (Intel Xeon).", "RPBE single point of a molecule in our DFT code, with a search for lower electronic states (2 atoms): 20 s on 8 vCPUs (Intel Xeon).", "HSE06-D3(BJ) single point of a molecule in our DFT code, with a search for lower electronic states (2 atoms): 27 s on 8 vCPUs (Intel Xeon).", "rev-vdW-DF2 single point in our DFT code, with a search for lower electronic states (159 atoms): 105 s on 16 vCPUs (AMD EPYC).", "RPBE single point in our DFT code, with a search for lower electronic states (159 atoms): 67 s on 16 vCPUs (AMD EPYC).", "HSE06-D3(BJ) single point in our DFT code, with a search for lower electronic states (159 atoms): 25 s on one H200.", "rev-vdW-DF2 single points on 3 structures in our DFT code, with a search for lower electronic states (159 atoms): 270 s on 16 vCPUs (AMD EPYC).", "RPBE single points on 3 structures in our DFT code, with a search for lower electronic states (159 atoms): 202 s on 16 vCPUs (AMD EPYC).", "HSE06-D3(BJ) single points on 3 structures in our DFT code, with a search for lower electronic states (159 atoms): 74 s on one H200.", "r²SCAN+rVV10 force constants by finite differences in our DFT code, 4 runs (157 to 159 atoms): 564 to 874 s each on 16 vCPUs (AMD EPYC).", "r²SCAN+rVV10 force constants by finite differences in our DFT code (2 atoms): 27 s on 8 vCPUs (AMD EPYC)."]}